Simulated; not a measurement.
{"formula": "FeCoPd4", "space_group": "P4/mmm", "property": "relaxed structure and formation energy", "method": {"name": "r²SCAN", "program": "our DFT code", "known_error": "On magnetic metals in our tests, it missed measured formation enthalpies by 0.08 eV per atom and volumes by 2% on average. Its competing phases and elements may have used any of our builds. Put on one zero, their energies agreed within 0.13 meV per atom in nine of ten, but about one magnetic run in fifty ended in another state."}, "notes": ["A learned potential took the relaxation's first steps, and DFT finished it. No distortion of lower symmetry was looked for, except any that an order of spins or orbitals brings, so the crystal may be unstable against one.", "The hull is built from a list of measured and predicted phases of these elements, in the same method. Most of those were relaxed by a learned potential and then loosely by DFT, which in a few left the potential's cell as it was.", "In our tests the cohesive energies of 22 transition metals missed by 0.4 eV per atom on average, and a compound carries its elements' errors in proportion.", "The states at the Fermi level are averaged over about 0.1 eV.", "A label such as Pd1 counts that element's sites, in the structure's order.", "Our list of phases has no other structure of this formula, so none was compared.", "r²SCAN puts the magnetic metals Cr, Fe and Co too low in energy beside many of their compounds, so one that has been made can seem unstable, most of all where that element is among its competing phases. In our tests, the formation energies of CoSb, Co₂P, Zr₂Co, HfCo₂, FeGe, FeSi and Cr₃Si lay about 0.1 to 0.2 eV per atom above measured ones, but those of Pt's alloys with Cr or Fe (CrPt₃, FePt, FePt₃ and Fe₃Pt) lay about as far below.", "r²SCAN can give a metal moments that are too large, or that the real one lacks, and can choose the wrong order."], "values": {"formation_energy_eV_per_atom": -0.094, "energy_above_hull_meV_per_atom": 30, "cohesive_energy_eV_per_atom": 4.39, "band_gap_eV": 0.0, "states_at_fermi_level_per_eV_per_atom": 0.61, "unenhanced_sommerfeld_coefficient_mJ_per_K2_per_mol_of_atoms": 1.44, "density_g_per_cm3": 10.7, "volume_Å3_per_atom": 13.98, "magnetic_order": "ferromagnetic", "kind_of_order_is_decided_in_this_method": true, "net_moment_μB_per_formula_unit": 6.61, "dimensions_of_bonding": 3, "is_polar": false, "nearest_neighbours_Å": {"Co–Pd": 2.62, "Fe–Pd": 2.63}, "neighbours": {"Fe": "8 Pd at 2.63 Å and 4 Fe at 2.72 Å [cuboctahedron]", "Co": "8 Pd at 2.62 Å and 4 Co at 2.72 Å [cuboctahedron]", "Pd1": "4 Co at 2.62 Å and 8 Pd (4 at 2.72 and 4 at 2.83 Å) [cuboctahedron]", "Pd2": "4 Fe at 2.63 Å and 8 Pd (4 at 2.72 and 4 at 2.83 Å) [cuboctahedron]"}, "lowest_mixture_of_other_formulas": [{"formula": "Fe2Pd7", "space_group": "Fmmm", "share_of_atoms": 0.5, "formation_energy_eV_per_atom": -0.157, "structure_is_by_analogy": true}, {"formula": "FePd5", "space_group": "Cmmm", "share_of_atoms": 0.333, "formation_energy_eV_per_atom": -0.135, "structure_is_from": "Alexandria"}, {"formula": "Co", "share_of_atoms": 0.167}], "energy_above_that_mixture_meV_per_atom": 30}, "structure": {"cell": {"a": 2.724, "c": 11.3}, "sites": [["Fe", "1a", 0, 0, 0], ["Co", "1d", 0.5, 0.5, 0.5], ["Pd", "2g", 0, 0, 0.3427], ["Pd", "2h", 0.5, 0.5, 0.1591]], "relaxed_in": "r²SCAN", "before_relaxation": {"source": "a calculated one from the Alexandria database", "space_group": "P4/mmm", "cell": {"a": 2.738, "c": 11.374}, "sites": [["Fe", "1a", 0, 0, 0], ["Co", "1d", 0.5, 0.5, 0.5], ["Pd", "2g", 0, 0, 0.3441], ["Pd", "2h", 0.5, 0.5, 0.1596]]}}, "repeats": [{"of": "relaxation and ground state", "report": ["VASP relaxed FeCoPd₄ again in r²SCAN, from our DFT code's structure but with its own starting spins, with VASP's own PAW files and energies of the elements. Our DFT code's values are in brackets.", "It has space group P4/mmm, with a = 2.730 Å (2.724 Å), c = 11.279 Å (11.300 Å), and no atom shifted by more than 0.003 Å within the cell.", "Formation energy: −0.092 eV per atom (−0.094).", "Volume: 14.01 Å³ per atom (13.98).", "Gap: 0.00 eV (0.00).", "Net moment: 6.57 μB per formula unit (6.61).", "Largest site moment: 3.34 μB (3.33).", "Magnetism: ferromagnetic, with a net moment of 6.57 μB per formula unit (μ₀M = 0.911 T). The moments within atomic spheres, whose radii are about 0.4 of each atom's shortest bond and so grow with it, are Fe 3.34, Co 2.25, Pd1 0.29, Pd2 0.33 μB.", "This is the lowest state found from nine collinear starts (one more did not converge). On the structure relaxed from parallel spins, rougher runs with fewer k-points give the states these energies in meV per Fe or Co atom, by the share of Fe–Fe pairs that are opposed: parallel (0.1 μB on Co), 0; another order (no moment on Co), +40; 1/4 at 2.72 Å and half at 3.85 Å (no moment on Co), +96; half at 2.72 Å and all at 3.85 Å (no moment on Co), +104; all at 2.72 Å and none at 3.85 Å (no moment on Co), +128. With each relaxed and with the full k-points, the best other state (all at 2.72 Å and none at 3.85 Å) lies 479 meV per Fe or Co atom higher. The list leaves out further states, from +113 up."], "run_times": {"this_calculation": ["The learned potential PET-OMat, finite-difference Hessian to precondition DFT's relaxation, 6 runs: from 7 s to 11 s (both of those: 6 atoms) on 4 vCPUs, summing to 55 s."]}}], "notes_on_the_results": {"notes": ["The formation energy is relative to ferromagnetic bcc Fe, ferromagnetic fcc Co (lower in r²SCAN than its usual form) and fcc Pd (ferromagnetic in r²SCAN, unlike the real metal; the moments lower that metal by about 10 meV per Pd atom)."]}, "run_times": {"relaxation_and_ground_state": ["The learned potential PET-OMat, first guess at the structure, which DFT may not use (6 atoms): 11 s on 4 vCPUs (AMD EPYC).", "Our DFT code, r²SCAN single point, 2 runs (6 atoms): 9 s (512 k-points, light settings) and 10 s (98 k-points, spin-polarised) on 4 vCPUs (AMD EPYC).", "Our DFT code, r²SCAN single point, 5 runs (spin-polarised): from 13 s (12 atoms, 256 k-points, light settings) to 30 s (24 atoms, 128 k-points, light settings) on 16 vCPUs (AMD EPYC), summing to 1.8 min.", "Our DFT code, r²SCAN relaxation, 3 runs (spin-polarised): from 7 s (6 atoms, 484 k-points, 6 steps) to 23 s (12 atoms, 256 k-points, 6 steps) on 16 vCPUs (AMD EPYC), summing to 47 s.", "Our DFT code, r²SCAN single point, 6 runs (spin-polarised): from 30 s (6 atoms, 512 k-points, light settings) to 2.2 min (12 atoms, 256 k-points, light settings) on 4 vCPUs, summing to 6.5 min.", "Our DFT code, r²SCAN single point (12 atoms, 648 k-points, spin-polarised): 76 s on 16 vCPUs (AMD EPYC).", "Our DFT code, r²SCAN relaxation, 2 runs (spin-polarised, 5 steps): 79 s (6 atoms, 972 k-points) and 3.7 min (12 atoms, 648 k-points) on 16 vCPUs (AMD EPYC).", "Our DFT code, r²SCAN single point with band energies (6 atoms, 1,296 k-points, bands at 241 k-points, spin-polarised): 16 s on 16 vCPUs (AMD EPYC).", "Together these used 2.9 vCPU-hours."]}}